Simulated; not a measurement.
{"material": "amorphous Al₆₅B₂₄Ge₁₁ oxide", "family": "silicate glasses and oxynitrides", "design": {"base": "Al", "second": "Ge", "second_percent": 11, "third": "B", "third_percent": 24, "fourth": null, "fourth_percent": 0, "nitrogen": 0}, "nominal_atomic_percent": {"Al": 25.44, "B": 9.39, "Ge": 4.31, "O": 60.86}, "method": "One cell of this glass, which learned potentials quenched from the melt and DFT then relaxed. One cell's values scatter about the glass's. Springs kept the hot anions from pairing. So fast a quench leaves more disorder than a real glass has, and the composition may really crystallise or unmix. VASP then calculated the cells in r²SCAN+rVV10 at one k-point, without spin. A cell counts as relaxed if no force is over 0.15 eV/Å. A learned potential proposes how the ions follow a strain or a field, and directions in which it slides are pinned. That can leave one cell's modulus a fifth too high. The moduli are Voigt's averages, an upper bound. Neighbours are counted within 1.32 times the cation's usual distance to its three nearest anions, and their means are over the cations. The mean bond length averages each kind of bond's median. The formation energy is from the elements' crystals and molecules, whose runs had their own cutoff and k-meshes, with no correction. The electrons' responses are plain r²SCAN's. The spectrum is of independent electrons on a finer mesh, with the empty bands raised by HSE06's shift. Tauc's line is fitted where α is 30,000 to 200,000 per cm, and no gap is given where it ends well below the cells' lowest transitions. The index is at 633 nm, from ε∞ in a finite field, with that spectrum's dispersion.", "check_against_measurements": {"summary": "Against measurements on dense films and bulk glasses of oxides and oxynitrides, this method's mean error, and its root-mean-square error in a change, were: density 1% low and 5% (45 cases); Young's modulus 18% low and 21% (29 cases); index 1% high and 3% (34 cases); dielectric constant κ 3% low and 37% (76 cases); Tauc gap 13% low and 23% (31 cases, and 1 with no value). Over amorphous materials of all sorts, they were 1% high and 2% for 50 bond lengths, and 1% high and 13% for 53 coordination numbers. No formation energy or thermal conductivity was compared.", "properties": {"density": {"bar": "met", "least_change_taken_as_resolved": "12%"}, "Young's modulus": {"bar": "missed, with an error in a change of 21% (23% among films), against a bar of 11% and 64% for predicting no change", "least_change_taken_as_resolved": "26%"}, "refractive index": {"bar": "missed, with an error in a change of 4.1% among films, against a bar of 3.5% and 19% for predicting no change", "least_change_taken_as_resolved": "7%"}, "dielectric constant κ": {"bar": "missed, with an error in a change of 37% (45% among films), against a bar of 15% and 90% for predicting no change", "least_change_taken_as_resolved": "57%"}, "Tauc gap": {"bar": "missed, with an error in a change of 23%, against a bar of 9% and 39% for predicting no change", "least_change_taken_as_resolved": "26%"}, "mean bond length": {"bar": "missed, with an error in a change of 2.7% among films, against a bar of 2% and 22% for predicting no change", "least_change_taken_as_resolved": "4%"}, "mean coordination number": {"bar": "missed, with an error in a change of 13% (15% among films), against a bar of 10% and 69% for predicting no change", "least_change_taken_as_resolved": "17%"}}}, "atoms_in_the_cell": {"Al": 25, "B": 9, "Ge": 5, "O": 61}, "density_g_per_cm3": 3.099, "youngs_modulus_gpa": 102.759, "mean_coordination": 4.154, "mean_bond_length_angstrom": 1.729, "formation_energy_ev_per_atom": -2.827, "static_dielectric_constant": 7.673, "refractive_index": 1.647, "tauc_gap_ev": 5.385, "bulk_modulus_gpa": 69.902, "shear_modulus_gpa": 40.94, "electronic_dielectric_constant": 2.671, "hse06_gap_between_levels_at_gamma_ev": 4.167, "failures": [], "structure_from_the_learned_potential": {"cubic_cell_side_angstrom": 10.427, "positions_angstrom": {"Al": [[1.682, 6.066, 1.861], [3.462, 3.494, 6.259], [5.532, 3.352, 0.754], [7.397, 6.653, 8.354], [1.571, 8.465, 10.177], [10.316, 3.944, 2.641], [3.343, 0.318, 6.406], [4.729, 9.278, 4.22], [5.149, 4.3, 8.393], [3.097, 6.686, 9.051], [6.339, 5.26, 6.169], [5.972, 1.151, 2.492], [1.13, 9.401, 5.661], [7.455, 8.215, 5.46], [3.061, 1.198, 3.783], [10.303, 7.568, 8.198], [2.117, 8.849, 2.801], [4.816, 9.21, 10.092], [10.036, 2.27, 5.645], [7.919, 8.888, 2.92], [5.623, 1.259, 9.503], [9.323, 10.365, 7.004], [9.408, 4.537, 9.223], [6.314, 10.4, 7.179], [0.999, 4.637, 5.423]], "B": [[3.356, 7.849, 6.578], [1.362, 3.724, 7.948], [3.576, 5.015, 0.202], [2.93, 0.447, 9.353], [2.401, 3.164, 1.719], [6.977, 8.121, 0.559], [7.999, 2.27, 7.886], [9.714, 9.964, 9.788], [8.076, 4.496, 1.291]], "Ge": [[1.049, 0.948, 1.044], [9.087, 0.912, 2.906], [7.497, 3.408, 3.986], [3.844, 6.103, 4.438], [10.246, 6.994, 4.258]], "O": [[9.127, 0.112, 8.743], [3.302, 1.945, 5.536], [1.438, 4.221, 1.853], [8.468, 4.189, 2.654], [0.175, 3.509, 4.371], [8.817, 1.808, 6.872], [6.77, 1.567, 7.955], [3.886, 4.015, 1.059], [7.641, 4.282, 5.435], [5.935, 8.939, 0.927], [6.136, 2.815, 3.131], [1.416, 7.161, 8.85], [2.522, 8.923, 6.846], [9.138, 6.229, 8.473], [10.221, 8.72, 6.83], [5.993, 1.645, 0.821], [6.804, 4.509, 0.91], [4.044, 0.45, 10.166], [7.485, 0.284, 2.457], [1.813, 0.162, 2.432], [1.064, 8.256, 4.24], [10.197, 2.069, 2.152], [2.718, 3.761, 7.854], [6.479, 8.788, 4.106], [10.193, 8.671, 9.678], [9.193, 4.656, 0.552], [9.506, 9.752, 3.374], [3.416, 8.23, 9.87], [3.795, 8.638, 2.912], [5.189, 2.967, 9.446], [6.6, 5.166, 8.045], [3.719, 6.876, 7.419], [2.884, 2.645, 2.88], [7.027, 7.011, 6.609], [9.916, 0.215, 0.568], [2.513, 5.828, 0.27], [4.336, 5.405, 9.525], [0.14, 5.901, 2.92], [6.929, 7.572, 9.715], [5.049, 4.003, 6.664], [1.439, 7.881, 1.443], [7.968, 7.933, 1.465], [0.19, 0.552, 5.848], [7.742, 9.688, 6.434], [3.012, 0.813, 8.068], [2.985, 6.134, 2.998], [0.188, 6.126, 5.722], [8.331, 3.255, 8.71], [4.711, 0.54, 3.48], [5.774, 9.97, 8.785], [0.712, 3.406, 6.701], [2.759, 4.856, 5.311], [1.774, 10.326, 9.969], [2.537, 10.24, 4.828], [4.983, 10.105, 6.065], [8.596, 1.969, 4.31], [0.639, 4.123, 8.981], [5.477, 5.653, 4.636], [3.857, 7.733, 5.268], [2.048, 2.302, 0.618], [8.614, 7.586, 4.256]]}}, "structure_relaxed_by_dft": {"cubic_cell_side_angstrom": 10.42, "positions_angstrom": {"Al": [[1.675, 6.063, 1.86], [3.464, 3.498, 6.248], [5.527, 3.351, 0.767], [7.389, 6.649, 8.345], [1.561, 8.456, 10.174], [10.311, 3.938, 2.631], [3.341, 0.326, 6.403], [4.723, 9.265, 4.201], [5.144, 4.297, 8.389], [3.1, 6.689, 9.041], [6.341, 5.251, 6.168], [5.973, 1.135, 2.487], [1.125, 9.397, 5.659], [7.438, 8.211, 5.455], [3.059, 1.203, 3.778], [10.293, 7.558, 8.19], [2.105, 8.85, 2.801], [4.808, 9.206, 10.102], [10.035, 2.272, 5.644], [7.92, 8.876, 2.922], [5.623, 1.262, 9.499], [9.311, 10.364, 6.994], [9.396, 4.538, 9.222], [6.303, 10.387, 7.178], [1.0, 4.634, 5.413]], "B": [[3.366, 7.849, 6.569], [1.372, 3.72, 7.949], [3.562, 5.012, 0.203], [2.92, 0.455, 9.35], [2.422, 3.174, 1.697], [6.988, 8.116, 0.561], [7.994, 2.271, 7.89], [9.694, 9.955, 9.783], [8.066, 4.506, 1.3]], "Ge": [[1.041, 0.96, 1.044], [9.091, 0.904, 2.906], [7.495, 3.401, 3.991], [3.855, 6.101, 4.417], [10.236, 6.988, 4.263]], "O": [[9.102, 0.11, 8.735], [3.313, 1.949, 5.528], [1.434, 4.219, 1.835], [8.466, 4.182, 2.663], [0.175, 3.506, 4.363], [8.812, 1.812, 6.87], [6.761, 1.56, 7.957], [3.86, 3.997, 1.059], [7.652, 4.276, 5.444], [5.945, 8.944, 0.932], [6.134, 2.799, 3.132], [1.419, 7.16, 8.83], [2.525, 8.92, 6.837], [9.13, 6.217, 8.464], [10.213, 8.717, 6.829], [6.002, 1.643, 0.82], [6.786, 4.518, 0.931], [4.039, 0.457, 10.163], [7.489, 0.275, 2.458], [1.805, 0.169, 2.435], [1.072, 8.244, 4.243], [10.193, 2.074, 2.141], [2.732, 3.767, 7.851], [6.473, 8.779, 4.095], [10.18, 8.661, 9.667], [9.184, 4.669, 0.559], [9.508, 9.735, 3.391], [3.408, 8.23, 9.87], [3.781, 8.627, 2.896], [5.185, 2.969, 9.447], [6.595, 5.161, 8.044], [3.736, 6.877, 7.415], [2.878, 2.643, 2.871], [7.015, 7.006, 6.603], [9.897, 0.216, 0.57], [2.5, 5.833, 0.267], [4.332, 5.403, 9.524], [0.147, 5.891, 2.928], [6.931, 7.571, 9.704], [5.051, 4.001, 6.658], [1.421, 7.876, 1.45], [7.986, 7.922, 1.464], [0.196, 0.555, 5.849], [7.731, 9.681, 6.428], [2.994, 0.822, 8.061], [3.001, 6.101, 2.974], [0.18, 6.116, 5.732], [8.326, 3.249, 8.725], [4.703, 0.532, 3.47], [5.754, 9.959, 8.779], [0.731, 3.395, 6.689], [2.758, 4.87, 5.318], [1.767, 10.316, 9.969], [2.53, 10.239, 4.824], [4.978, 10.096, 6.058], [8.595, 1.961, 4.316], [0.633, 4.116, 8.973], [5.49, 5.64, 4.624], [3.868, 7.734, 5.255], [2.056, 2.301, 0.592], [8.6, 7.579, 4.259]]}}, "run_times": ["melt and quench on the learned potential PET-MAD-S 1.6 (with VASP's single points, to correct its pressure), 6 runs (97 to 102 atoms): 7,412 to 10,510 s each on 4 vCPUs (AMD EPYC).", "r²SCAN+rVV10 relaxation in VASP, 6 runs (97 to 102 atoms): 358 to 660 s each on 16 vCPUs (AMD EPYC, Intel Xeon).", "r²SCAN response to a field in VASP, 4 runs (97 to 102 atoms): 810 to 1,835 s each on 16 vCPUs (AMD EPYC, Intel Xeon).", "r²SCAN+rVV10 force constants in VASP, 4 runs (97 to 102 atoms): 798 to 1,101 s each on 16 vCPUs (AMD EPYC).", "r²SCAN+rVV10 elastic constants in VASP, 6 runs (97 to 102 atoms): 1,067 to 1,638 s each on 16 vCPUs (AMD EPYC, Intel Xeon).", "HSE06 levels in VASP, 4 runs (97 to 102 atoms): 117 to 170 s each on 16 vCPUs (AMD EPYC).", "r²SCAN optical spectrum in VASP, 4 runs (97 to 102 atoms): 650 to 994 s each on 16 vCPUs (AMD EPYC, Intel Xeon)."]}